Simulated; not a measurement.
{"formula": "Li2CaAl2Ge2", "space_group": "R-3m", "property": "electric field gradients and quadrupole couplings", "method": {"name": "r²SCAN", "program": "dft", "known_error": "In our tests on 74 crystals, 83 quadrupole couplings of various elements lay typically 10% from the measured ones, and within 25% four times in five, though small ones can be far off."}, "notes": ["The gradients are for atoms at rest. Vzz is the tensor's principal value of largest size. A coupling is the size of eQVzz/h, for the isotope's tabulated quadrupole moment Q (Stone, IAEA, INDC(NDS)-0833, 2021)."], "caution": "Some of these results are doubtful; see the notes after them.", "values": {"sites": {"Li": {"Vzz_1e21_V_per_m2": -0.07, "asymmetry": 0.0, "isotope": "7Li", "quadrupole_coupling_size_MHz": 0.066, "highest_NQR_line_MHz": 0.033}, "Ca": {"Vzz_1e21_V_per_m2": 0.42, "asymmetry": 0.0, "isotope": "43Ca", "quadrupole_coupling_size_MHz": 0.413, "highest_NQR_line_MHz": 0.089}, "Al": {"Vzz_1e21_V_per_m2": -0.13, "asymmetry": 0.0, "Vzz_axis": "along c (towards a neighbouring Al)", "isotope": "27Al", "quadrupole_coupling_size_MHz": 0.471, "highest_NQR_line_MHz": 0.141}, "Ge": {"Vzz_1e21_V_per_m2": -4.24, "asymmetry": 0.0, "isotope": "73Ge", "quadrupole_coupling_size_MHz": 20.1, "highest_NQR_line_MHz": 3.35}}}, "structure": {"cell": {"a": 4.258, "c": 24.678}, "sites": [["Li", "6c", 0, 0, 0.1483], ["Ca", "3a", 0, 0, 0], ["Al", "6c", 0, 0, 0.4431], ["Ge", "6c", 0, 0, 0.2567]], "relaxed_in": "r²SCAN", "starting_structure": "a calculated one from the Alexandria database"}, "ground_state": {"method": "r²SCAN", "program": "dft", "energy_above_hull_meV_per_atom": 17, "magnetic_order": "none"}, "notes_on_the_results": {"notes": ["By Löwdin's projections, Al's p orbital along the axis of Vzz holds 0.82 electrons, and the two across it 0.76 each on average. These counts move charge from anions to cations, so they compare only between sites with like neighbours, and to about 0.03 electron. In our tests an imbalance of under 0.2 electron followed the gradient poorly.", "At Li, Ca and Ge, a coarser mesh of k-points may change the gradient by up to a quarter, or by 0.04 × 10²¹ V/m² where it is small."]}, "run_times": {"this_property": ["r²SCAN single point with electric field gradients (7 atoms, 3,200 k-points): 7 s on 16 vCPUs (Intel Xeon).", "r²SCAN single point with electric field gradients (7 atoms, 1,728 k-points): 22 s on 4 vCPUs (Intel Xeon).", "r²SCAN single point (7 atoms, 722 k-points): 18 s on 4 vCPUs (Intel Xeon).", "Together these used 4.5 vCPU-minutes."]}}